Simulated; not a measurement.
{"formula": "RuSi", "space_group": "Pm-3m", "property": "surface energy and work function", "of": {"face": "(1 1 1)", "termination": "half a plane of Ru, with Si at 0.84 Å beneath it as cut"}, "method": {"name": "r²SCAN on a slab", "program": "dft", "known_error": "In our r²SCAN tests, work functions were 0.2 eV too low on average and up to 0.7 (37 faces of 16 crystals), and five elements' mean surface energies within 21% of measurement; compounds' are untested."}, "notes": ["The surface stress is rough: in our test on one face of a metal, it went from 0.8 to 1.9 N/m with the mesh and the thickness.", "The cut leaves half of one plane on each side, and a face that ends in a whole plane can have very different values.", "The cut breaks 40.8 Ru–Si (2.52 Å) and 20.4 Ru–Ru (2.91 Å) bonds per nm², for the two new faces together.", "The slab is bare and stoichiometric. A learned potential (PET-OMat) chose its cut and starting positions, from which r²SCAN relaxed it. A reconstruction may have been missed, and no other thickness was tried.", "The remaining notes are on the crystal's structure and ground state.", "A real form can lie above another if it is made at high pressure or temperature. DFT can also misrank two forms, as r²SCAN puts rutile above anatase, and hcp Co above bcc."], "structure": {"cell": {"a": 2.913}, "sites": [["Ru", "1a", 0, 0, 0], ["Si", "1b", 0.5, 0.5, 0.5]], "relaxed_in": "r²SCAN", "starting_structure": "a calculated one from the Materials Project", "slab": {"atoms": 36, "thickness_A": 15.1, "surface_cell": {"a": 4.12, "b": 7.14, "gamma": 90.0}}}, "values": {"surface_energy_J_per_m2": 2.13, "work_function_eV": 4.65, "tensile_surface_stress_averaged_over_directions_N_per_m": 2.5, "outer_atoms_move_out_from_slab_middle_A": {"Ru": -0.27}}, "ground_state": {"method": "r²SCAN", "program": "dft", "energy_above_hull_meV_per_atom": 10, "magnetic_order": "none"}, "notes_on_the_results": {"notes": ["Another cut of this face gives 2.14 J/m², as the mean of its two sides.", "Another cut of this face gives 2.18 J/m².", "The remaining notes are on the crystal's structure and ground state.", "The crystal lies 10 meV per atom above another structure of this formula, one from the Materials Project in space group P2_13."]}, "run_times": {"this_property": ["The learned potential PET-OMat, first guess at the structure, which DFT may not use (2 atoms): 9 s on 4 vCPUs (AMD EPYC).", "The learned potential PET-OMat, screening and relaxations of candidate slabs, 3 runs (at most 112 atoms): from 14 s (1 face) to 50 s (7 faces) on 16 vCPUs, summing to 87 s.", "r²SCAN relaxation in a fixed cell (16 atoms, 117 k-points, cell with vacuum, 4 steps): 27 s on 4 vCPUs (Intel Xeon 6975P-C).", "r²SCAN relaxation in a fixed cell, 4 runs (cell with vacuum): from 12 s (20 atoms, 81 k-points, 6 steps) to 43 s (36 atoms, 54 k-points, 6 steps) on 16 vCPUs (AMD EPYC), summing to 99 s.", "r²SCAN single point, 5 runs: from 11 s (4 atoms, 4,508 k-points) to 53 s (16 atoms, 266 k-points, cell with vacuum) on 4 vCPUs, summing to 2.2 min.", "r²SCAN single point, 4 runs (cell with vacuum): from 14 s (20 atoms, 196 k-points) to 63 s (36 atoms, 112 k-points) on 16 vCPUs (AMD EPYC), summing to 2.2 min.", "Together these used 97 vCPU-minutes.", "These runs were for 5 cuts of its faces together."]}}